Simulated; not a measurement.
{"formula": "CeCuIn", "space_group": "P-62m", "property": "a calculation that gave no result", "of": {"calculation": "the vibrations' shifts with pressure"}, "method": {"name": "the vibrations' shifts with pressure, for the crystal as relaxed in r²SCAN", "program": "dft"}, "notes": ["The remaining notes are on the crystal's structure and ground state.", "r²SCAN leaves the 4f electron of trivalent Ce at the Fermi level, which can make an insulator a metal. A partly filled 4f shell has several states in r²SCAN, and a calculation can end in one that is up to 0.1 eV per atom above the lowest.", "r²SCAN can give a metal moments that are too large, or that the real one lacks, and can choose the wrong order."], "caution": "The crystal's structure or ground state is in some doubt; see the notes after the results.", "structure": {"cell": {"a": 7.394, "c": 4.305}, "sites": [["Ce", "3f", 0.418, 0, 0], ["Cu", "1a", 0, 0, 0], ["Cu", "2d", "1/3", "2/3", 0.5], ["In", "3g", 0.7561, 0, 0.5]], "relaxed_in": "r²SCAN", "starting_structure": "a calculated one from the Materials Project"}, "ground_state": {"method": "r²SCAN", "program": "dft", "energy_above_hull_meV_per_atom": 0, "magnetic_order": "antiferromagnetic"}, "notes_on_the_results": {"notes": ["No shifts with pressure are given, since the energy jumps in a strained cell, as it does where the electrons end in another state.", "The remaining notes are on the crystal's structure and ground state.", "Learned potentials relaxed some other structures of this formula and put them higher, and DFT didn't calculate them, so one may still be lower.", "In its magnetic order, a distortion shifts atoms by up to 0.03 Å, which is averaged out in the structure that is given."]}, "run_times": {"this_calculation": ["r²SCAN relaxation in a fixed cell, with its SCF unconverged (18 atoms, 216 k-points, spin-polarised): 8.8 min on 16 vCPUs (AMD EPYC).", "r²SCAN relaxation in a fixed cell (18 atoms, 216 k-points, spin-polarised, 5 steps): 53 min on 32 vCPUs (AMD EPYC).", "Together these used 31 vCPU-hours."]}}